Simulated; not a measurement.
{"formula": "Sn2IF3", "space_group": "Cmcm", "property": "band gap", "method": {"name": "HSE06, without phonons or spin–orbit coupling, but for the values that name the coupling", "program": "dft", "known_error": "In our tests on 31 oxides and halides of Zn, Cd, Ga, In, Ge, Sn or Sb, HSE06's gap was nearly always narrower than the measured one, by 0.55 eV on average."}, "notes": ["The change that spin–orbit coupling makes to the gap is from HSE06 made self-consistent with it.", "Coordinates of k are in the reciprocal axes of the conventional cell."], "structure": {"cell": {"a": 4.311, "b": 14.168, "c": 9.055}, "sites": [["Sn", "8f", 0, 0.1416, 0.0382], ["I", "4c", 0, 0.4987, 0.25], ["F", "4c", 0, 0.2077, 0.25], ["F", "8f", 0, 0.2902, 0.5399]], "relaxed_in": "r²SCAN", "starting_structure": "a calculated one from the Materials Project"}, "values": {"band_gap_eV": 3.25, "gap_type": "indirect", "valence_top_at": "zone-boundary point k = (0, 1, 0)", "conduction_bottom_at": "Γ", "least_direct_gap_eV": 3.45, "least_direct_gap_at": "Γ", "band_gap_with_spin_orbit_eV": 3.12, "least_direct_gap_with_spin_orbit_eV": 3.32}, "ground_state": {"method": "r²SCAN", "program": "dft", "energy_above_hull_meV_per_atom": 0, "band_gap_eV": 2.81, "band_gap_with_spin_orbit_eV": 2.69, "magnetic_order": "none"}, "run_times": {"this_property": ["HSE06 single point with band energies (12 atoms, 48 k-points, bands at 6 k-points): 40 s on 16 vCPUs (AMD EPYC).", "HSE06 single point (12 atoms, 20 k-points): 10 s on 16 vCPUs (AMD EPYC).", "HSE06+SOC single point (12 atoms, 20 k-points): 80 s on 16 vCPUs (AMD EPYC).", "Together these used 35 vCPU-minutes."]}}